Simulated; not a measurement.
{"formula": "KLi2Sc3S6", "space_group": "C2/m", "property": "refractive index and optical absorption", "method": {"name": "r²SCAN by independent particles, moved to HSE06's gap, without excitons, local fields, phonons or spin–orbit coupling", "program": "dft", "known_error": "In our tests on 54 crystals with direct gaps over 1.2 eV, it missed the refractive index measured below the gap by 3% on average, while Abbe numbers were about a quarter too high, and absorption near the edge was often only half the measured."}, "notes": ["The onsets share the error of HSE06's gap. In our tests on 150 semiconductors to which it gave 1 to 4 eV, HSE06 missed the measured gap by 0.3 eV on average, and was up to about 1 eV too narrow in ionic ones.", "The remaining notes are on the crystal's structure and ground state.", "The gap in r²SCAN is typically 20 to 30% too narrow, by our tests."], "structure": {"cell": {"a": 17.397, "b": 3.751, "c": 7.831, "beta": 107.56}, "sites": [["K", "2a", 0, 0, 0], ["Li", "4i", 0.3172, 0, 0.6552], ["Sc", "2c", 0, 0, 0.5], ["Sc", "4i", 0.3307, 0, 0.1731], ["S", "4i", 0.1619, 0, 0.5859], ["S", "4i", 0.1778, 0, 0.069], ["S", "4i", 0.4861, 0, 0.2756]], "relaxed_in": "r²SCAN", "starting_structure": "a calculated one from the Alexandria database"}, "values": {"refractive_index_at_long_wavelengths": 2.35, "electronic_permittivity": 5.51, "refractive_index_at_589_nm": 2.49, "refractive_index_at_589_nm_by_polarisation": {"at 34° from c": 2.35, "along b": 2.56, "at 51° from a": 2.56}, "birefringence_at_long_wavelengths": 0.153, "birefringence_at_589_nm": 0.209, "abbe_number": 12, "onset_of_direct_absorption_at_1_per_μm_eV": 3.51, "onset_above_band_gap_eV": 0.83, "onset_of_direct_absorption_at_10_per_μm_eV": 3.62, "direct_absorption_at_589_nm_per_μm": 0, "efficiency_of_an_ideal_solar_cell_0.5_μm_thick_by_direct_absorption_percent": 1.4}, "ground_state": {"method": "r²SCAN", "program": "dft", "energy_above_hull_meV_per_atom": 53, "magnetic_order": "none"}, "notes_on_the_results": {"notes": ["Every transition is moved up by 0.71 eV, which makes the least direct gap 2.87 eV, as in HSE06. The band gap in HSE06 is 2.68 eV, and without phonons nothing is absorbed between the two.", "The transition across r²SCAN's least direct gap, at Γ, is forbidden or nearly so: its Kane energy 2|p|²/m is under 0.01 eV. The first transition at that point whose mean Kane energy is 1 eV or more lies 0.66 eV higher.", "Direct absorption that is under 1 per μm, but can still matter in a thick piece, begins at the least direct gap of 2.87 eV.", "Some polarisation reaches 1 per μm at 3.49 eV, and at 3.64 eV all of them do, a spread of 0.15 eV. The first polarisation lies at 34° from c and the last at 34° from c, 68° apart.", "Up to 10 eV, the mean ε₂, smoothed by 0.1 eV, has peaks of 9.1 at 4.1 eV, 8.7 at 5.8 eV and 4.7 at 9.4 eV.", "Sunlight (AM1.5G) offers 4.2 mA/cm² above the band gap of 2.68 eV, of which a film 500 nm thick on a mirror, with no reflection at its front, absorbs 0.7 by direct transitions. With only the radiative loss of a perfect absorber with that gap, a film's efficiency would be 1.4%."]}, "run_times": {"this_property": ["HSE06 single point with band energies (12 atoms, 36 k-points, bands at 3 k-points): 19 s on 16 vCPUs (Intel Xeon).", "r²SCAN single point with independent-particle optics (12 atoms, 80 k-points, 105 bands, k·p interpolation between the k-points): 1.8 min on 4 vCPUs (Intel Xeon).", "r²SCAN single point with independent-particle optics (12 atoms, 80 k-points, 1 k-point for the optics, 35 empty bands): 13 s on 4 vCPUs (Intel Xeon).", "Together these used 13 vCPU-minutes."]}}